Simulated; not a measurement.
{"formula": "CoPd6Ag", "space_group": "P4/mmm", "property": "orbital make-up of the electronic states", "method": {"name": "r²SCAN, with Löwdin's projections of the states", "program": "our DFT code", "known_error": "In our tests on 61 crystals, our DFT code and VASP agreed within 0.05 eV on a centre and 1 point on a share nine times in ten, but another choice of orbitals often changes a share by 10 to 60% of itself, and typically moves a centre by 0.1 eV, or by 0.3 for an early metal's d and 0.7 for a metal's p."}, "notes": ["Our DFT code projects the states on free atoms' orbitals, made orthogonal by Löwdin's method, and our own script averages over energy, so counts and shares are approximate.", "A shell's centre is the mean energy of the middle 80% of its filled states, over all its element's atoms, and its marks are the means around their 10% and 90% points. Its count includes its share of the bonds, so a formally empty shell has one too.", "Energies are from the Fermi level, and states are counted down to −12 eV. A shell may have gaps between its marks, so its centre is a mean and needn't be a level. Weight in a distant band can pull a mark far out, and the centre too.", "Densities of states are of both spins, and are converged to about 5%, except beside narrow peaks and in dips. Those at the Fermi level are averaged over about 0.1 eV, so beside a steep edge they take in its tail.", "The rest of the states lies in shells that aren't named, such as most elements' outer s, or in no orbital, as between the atoms. Most metals' empty p shells aren't projected on, so their neighbours' counts and shares take in part of that weight.", "The remaining notes are on the crystal's structure and ground state.", "r²SCAN puts the magnetic metals Cr, Fe and Co too low in energy beside many of their compounds, so one that has been made can seem unstable, most of all where that element is among its competing phases.", "r²SCAN can give a metal moments that are too large, or that the real one lacks, and can choose the wrong order."], "caution": "The crystal's structure or ground state is in some doubt; see the notes after the results.", "structure": {"cell": {"a": 3.903, "c": 7.815}, "sites": [["Co", "1a", 0, 0, 0], ["Pd", "1c", 0.5, 0.5, 0], ["Pd", "1d", 0.5, 0.5, 0.5], ["Pd", "4i", 0, 0.5, 0.2395], ["Ag", "1b", 0, 0, 0.5]], "relaxed_in": "r²SCAN", "starting_structure": "a calculated one from the Alexandria database"}, "values": {"filled_shells": {"Co 3d": {"electrons_per_atom": 7.5, "centre_eV": -2.81, "lower_mark_eV": -4.7, "upper_mark_eV": -0.6}, "Pd 4d": {"electrons_per_atom": 9.3, "centre_eV": -2.54, "lower_mark_eV": -4.7, "upper_mark_eV": -0.7}, "Ag 4d": {"electrons_per_atom": 9.8, "centre_eV": -4.32, "lower_mark_eV": -5.3, "upper_mark_eV": -1.9}}, "states_at_the_fermi_level_per_eV_per_atom": 1.03, "mean_states_per_eV_per_atom_in_ranges_from_the_fermi_level": {"−1.5 to 0 eV": 1.69, "−0.3 to 0 eV": 1.19, "0 to 0.3 eV": 0.72, "0 to 1.5 eV": 0.52}, "shares_at_the_fermi_level_percent": {"Pd 4d": 79, "Co 3d": 8, "Ag 4d": 1, "the rest": 12}, "states_at_the_fermi_level_per_eV_per_atom_of_its_element": {"Co 3d": 0.69, "Pd 4d": 1.08, "Ag 4d": 0.09}}, "ground_state": {"method": "r²SCAN", "program": "our DFT code", "energy_above_hull_meV_per_atom": 25, "magnetic_order": "antiferromagnetic", "kind_of_order_is_decided_in_this_method": false}, "notes_on_the_results": {"notes": ["Within 1.5 eV of the Fermi level the density of states, per eV and atom and averaged over about 0.1 eV, is highest (2.45) at −1.10 eV. Within 1.5 eV of the Fermi level it is lowest (0.27) at +1.30 eV.", "The remaining notes are on the crystal's structure and ground state.", "The magnetic order is undecided, since the lowest states are too close to rank with confidence."]}, "run_times": {"this_property": ["Our DFT code, r²SCAN single point with density of states (16 atoms, 243 k-points, 1,445-point k-mesh for the density of states, spin-polarised): 53 s on 16 vCPUs (AMD EPYC)."]}}